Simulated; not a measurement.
{"formula": "Sm2ThS5", "space_group": "Pnma", "property": "electronic permittivity and Born charges", "method": {"name": "HSE06 perturbation theory, with the ions held, on the structure from r²SCAN", "program": "our DFT code", "known_error": "In our tests of HSE06 on 19 crystals without moments, the electronic permittivity was typically 2% from the measured one, and at worst 35% too low, but no tested crystal had 4f in the core."}, "notes": ["The indices and the reflectance, at normal incidence, hold well below the gap and above the vibrations, and the polarisability is by Clausius and Mossotti's relation. A single permittivity is a mean over directions, and the single index and the reflectance follow from the mean electronic permittivity. The principal indices are listed lowest first, and the birefringence is their spread.", "Tensors have x along a and y in the plane of a and b, and a Born tensor is that of the atom at its site's listed position, with a row for each direction of the field. An element's sites are numbered in the structure's order.", "The structure's stability wasn't tested in HSE06.", "The values leave out spin–orbit coupling.", "The remaining notes are on the crystal's structure and ground state.", "Sm is calculated as trivalent, with its 4f electrons held in the core, so their moment and levels are left out. Its PAW file is pslibrary's, regenerated with an added f projector that was set by agreement with VASP.", "Sm's empty 4f level may really lie below the conduction band, and narrow the gap.", "The gap in r²SCAN is typically 20 to 30% too narrow, by our tests.", "The ground state's values with spin–orbit coupling are our DFT code's without it, plus the changes that VASP finds in r²SCAN, since our DFT code can't add it with our PAW files that hold 4f electrons in the core."], "caution": "Some of these results are doubtful; see the notes after them.", "structure": {"cell": {"a": 12.027, "b": 8.163, "c": 7.53}, "sites": [["Sm", "8d", 0.1791, 0.0013, 0.0139], ["Th", "4c", 0.4911, 0.25, 0.0777], ["S", "4c", 0.2179, 0.25, 0.2958], ["S", "4c", 0.3145, 0.25, 0.8246], ["S", "4c", 0.4993, 0.25, 0.4613], ["S", "8d", 0.1034, 0.0435, 0.6603]], "relaxed_in": "r²SCAN", "starting_structure": "a calculated one from the Materials Project"}, "values": {"electronic_permittivity": 7.0, "refractive_index": 2.65, "principal_refractive_indices": [2.628, 2.651, 2.657], "birefringence": 0.029, "reflectance_below_the_gap": 0.204, "electronic_polarisability_Å3_per_formula_unit": 29.4, "electronic_permittivity_tensor": [[7.03, 0, 0], [0, 7.06, 0], [0, 0, 6.91]], "born_charges_e": [{"site": "Sm", "mean": 4.04, "tensor": [[3.92, -0.08, 0.36], [0.1, 4.16, 0.2], [0.14, 0.25, 4.05]]}, {"site": "Th", "mean": 5.25, "tensor": [[5.47, 0, -0.19], [0, 5.49, 0], [0.15, 0, 4.8]]}, {"site": "S1", "mean": -2.75, "tensor": [[-2.77, 0, -0.15], [0, -2.86, 0], [0.09, 0, -2.61]]}, {"site": "S2", "mean": -2.7, "tensor": [[-2.37, 0, -0.18], [0, -2.77, 0], [-0.28, 0, -2.97]]}, {"site": "S3", "mean": -2.65, "tensor": [[-3.02, 0, -0.01], [0, -2.66, 0], [-0.09, 0, -2.26]]}, {"site": "S4", "mean": -2.62, "tensor": [[-2.57, 0.05, -0.56], [0.04, -2.75, 0.44], [-0.46, 0.35, -2.53]]}]}, "ground_state": {"method": "r²SCAN", "program": "our DFT code", "energy_above_hull_meV_per_atom": 9, "magnetic_order_without_4f_moments": "none"}, "notes_on_the_results": {"notes": ["The field's k-mesh was a little too coarse. So HSE06's response is corrected by two thirds of the change that r²SCAN shows from that mesh to a converged one, since HSE06's electronic permittivity changed by about that share in our tests. Uncorrected, the mean electronic permittivity is 6.82."]}, "run_times": {"this_property": ["Our DFT code, HSE06 single point (32 atoms, 8 k-points): 4.6 min on 16 vCPUs (Intel Xeon).", "Our DFT code, HSE06 DFPT permittivity and Born charges with their ground state (32 atoms, 8 k-points): 24 min on 32 vCPUs (Intel Xeon).", "Our DFT code, r²SCAN DFPT permittivity and Born charges with their ground state, 2 runs (32 atoms): 2.4 min (8 k-points) and 10 min (24 k-points, 144-point k-mesh for the field's response in a reduced basis) on 16 vCPUs (Intel Xeon).", "Together these used 17 vCPU-hours."]}}